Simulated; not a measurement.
{"series": "Permittivity and gap: perovskite BaTiO₃ with 2 M for Ba and 2 Hf for Ti in 8 formula units, with its cations in a quasi-random order, stress-free", "what_changes": "M", "about": "These values are gathered from the members' own records, and the series may have further members that aren't given here. A pair of members is compared in the methods that have both. The methods disagree on it if two put it in opposite orders, each by more than any stated margin, and it's otherwise too close to tell if one is within that margin. Signs are counted likewise. A percentage is null where the mean size is within the margin. Agreement between methods doesn't show that they're right.", "quantities": [{"quantity": "1000 over the mean static permittivity", "methods_and_checks": ["DFT in VASP at 0 K, in small ordered cells, from structures that the learned potential PET-MAD proposed. Each functional has its own relaxations. A ferroelectric cell's permittivity is that of one frozen domain. So a dopant or strain that makes it more polar can lower it here, and yet raise it at room temperature, by bringing the Curie point nearer. No such permittivity has a check against measurements. Of the checks against measurements that bear on such cells, r²SCAN+rVV10 passed 2 and missed 3, as the members' records say. It missed the check of changes with doping and alloying. A doped cell is one arrangement in one shape of cell, either of which can decide the sign of a change."], "members": [{"member": "Ca", "note": "As the cell repeats, its added Ca and Hf atoms form endless rows of sites under 4 Å apart. By formal charges, its ions' shifts give a polarisation in µC/cm² of 28.7 in r²SCAN+rVV10, 31.4 in PBEsol and 28.5 in the LDA. Its own record lists a doubt.", "r²SCAN+rVV10": 20.5, "PBEsol": 19.0, "LDA": 9.9}, {"member": "Sr", "note": "As the cell repeats, its added Sr and Hf atoms form endless rows of sites under 4 Å apart. By formal charges, its ions' shifts give a polarisation in µC/cm² of 20.2 in r²SCAN+rVV10, 21.7 in PBEsol and 19.2 in the LDA. Its own record lists a doubt.", "r²SCAN+rVV10": 22.9, "PBEsol": 20.5, "LDA": 16.5}], "agreement": {"margin": 0.4, "all methods": {"on_each_member's_sign": {"agree": 2, "disagree": 0}, "on_each_pair's_order": {"agree": 1, "disagree": 0}}, "PBEsol against r²SCAN+rVV10": {"on_each_member's_sign": {"agree": 2, "disagree": 0}, "on_each_pair's_order": {"agree": 1, "disagree": 0}, "mean_difference": -1.95, "mean_absolute_difference_as_percent_of_the_mean_size": 9.0, "mean_absolute_difference_in_changes_between_members_as_percent_of_their_mean_size": 37.5}, "LDA against r²SCAN+rVV10": {"on_each_member's_sign": {"agree": 2, "disagree": 0}, "on_each_pair's_order": {"agree": 1, "disagree": 0}, "mean_difference": -8.5, "mean_absolute_difference_as_percent_of_the_mean_size": 39.2, "mean_absolute_difference_in_changes_between_members_as_percent_of_their_mean_size": 175.0}}}, {"quantity": "the permittivity between fields of ±1 MV/cm along the most polarisable axis", "methods_and_checks": ["DFT in VASP at 0 K, in small ordered cells, from structures that the learned potential PET-MAD proposed. Each functional has its own relaxations. Of the checks against measurements that bear on such cells, r²SCAN+rVV10 passed none and missed 1, as the members' records say. A doped cell is one arrangement in one shape of cell, either of which can decide the sign of a change."], "members": [{"member": "Ca", "note": "As the cell repeats, its added Ca and Hf atoms form endless rows of sites under 4 Å apart. The field switches it in the LDA. Its own record lists a doubt.", "r²SCAN+rVV10": 146.0, "PBEsol": 140.0, "LDA": 134.0}, {"member": "Sr", "note": "As the cell repeats, its added Sr and Hf atoms form endless rows of sites under 4 Å apart. The field switches it in the LDA. Its own record lists a doubt.", "r²SCAN+rVV10": 55.1, "PBEsol": 65.5, "LDA": 172.0}], "agreement": {"margin": 4.0, "all methods": {"on_each_member's_sign": {"agree": 2, "disagree": 0}, "on_each_pair's_order": {"agree": 0, "disagree": 1}}, "PBEsol against r²SCAN+rVV10": {"on_each_member's_sign": {"agree": 2, "disagree": 0}, "on_each_pair's_order": {"agree": 1, "disagree": 0}, "mean_difference": 2.2, "mean_absolute_difference_as_percent_of_the_mean_size": 8.2, "mean_absolute_difference_in_changes_between_members_as_percent_of_their_mean_size": 18.0}, "LDA against r²SCAN+rVV10": {"on_each_member's_sign": {"agree": 2, "disagree": 0}, "on_each_pair's_order": {"agree": 0, "disagree": 1}, "mean_difference": 52.5, "mean_absolute_difference_as_percent_of_the_mean_size": 64.1, "mean_absolute_difference_in_changes_between_members_as_percent_of_their_mean_size": 141.8}}}, {"quantity": "the gap, in eV", "methods_and_checks": ["DFT in VASP at 0 K, in small ordered cells, from structures that the learned potential PET-MAD proposed. Each functional has its own relaxations, but for the hybrids and any G₀W₀, which are on the r²SCAN+rVV10 structures. Of the checks against measurements that bear on such cells, HSE06 passed 1 and missed none, as the members' records say. A doped cell is one arrangement in one shape of cell, either of which can decide the sign of a change."], "members": [{"member": "Ca", "note": "As the cell repeats, its added Ca and Hf atoms form endless rows of sites under 4 Å apart. Its own record lists a doubt.", "r²SCAN+rVV10": 2.83, "PBEsol": 2.41, "LDA": 2.3, "HSE06": 3.97, "dielectric-dependent hybrid": 4.12}, {"member": "Sr", "note": "As the cell repeats, its added Sr and Hf atoms form endless rows of sites under 4 Å apart. Its own record lists a doubt.", "r²SCAN+rVV10": 2.84, "PBEsol": 2.42, "LDA": 2.33, "HSE06": 3.97, "dielectric-dependent hybrid": 4.1}], "agreement": {"margin": 0.02, "all methods": {"on_each_member's_sign": {"agree": 2, "disagree": 0}, "on_each_pair's_order": {"agree": 0, "disagree": 0, "too_close_to_tell": 1}}, "PBEsol against r²SCAN+rVV10": {"on_each_member's_sign": {"agree": 2, "disagree": 0}, "on_each_pair's_order": {"agree": 0, "disagree": 0, "too_close_to_tell": 1}, "mean_difference": -0.42, "mean_absolute_difference_as_percent_of_the_mean_size": 14.8, "mean_absolute_difference_in_changes_between_members_as_percent_of_their_mean_size": null}, "LDA against r²SCAN+rVV10": {"on_each_member's_sign": {"agree": 2, "disagree": 0}, "on_each_pair's_order": {"agree": 0, "disagree": 0, "too_close_to_tell": 1}, "mean_difference": -0.52, "mean_absolute_difference_as_percent_of_the_mean_size": 18.3, "mean_absolute_difference_in_changes_between_members_as_percent_of_their_mean_size": null}, "HSE06 against r²SCAN+rVV10": {"on_each_member's_sign": {"agree": 2, "disagree": 0}, "on_each_pair's_order": {"agree": 0, "disagree": 0, "too_close_to_tell": 1}, "mean_difference": 1.14, "mean_absolute_difference_as_percent_of_the_mean_size": 40.0, "mean_absolute_difference_in_changes_between_members_as_percent_of_their_mean_size": null}, "dielectric-dependent hybrid against r²SCAN+rVV10": {"on_each_member's_sign": {"agree": 2, "disagree": 0}, "on_each_pair's_order": {"agree": 0, "disagree": 0, "too_close_to_tell": 1}, "mean_difference": 1.27, "mean_absolute_difference_as_percent_of_the_mean_size": 45.0, "mean_absolute_difference_in_changes_between_members_as_percent_of_their_mean_size": null}}}]}